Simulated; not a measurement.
{"formula": "Ba2CaUO6", "space_group": "C2/m", "property": "point defect", "of": {"defect": "Nb on U's site"}, "method": {"name": "HSE06 supercell at one k-point, with the atoms held where r²SCAN left them after a search in PBEsol, and corrected for its size", "program": "VASP 6.6.1, with our DFT code for the band gap and the permittivities, and pydefect 0.10.1 for the correction", "known_error": "Only two deep acceptors' levels were checked, which were 0.06 and 0.13 eV deeper than measured; it binds localised holes less deeply than our study in r²SCAN, by up to 2 eV in the widest gaps."}, "notes": ["Charges from +1 to −1 were calculated, in a supercell of 60 atoms whose images lie 10.6 Å apart. There, at one mean-value k-point, away from Γ, VASP relaxed nine defect structures with PBEsol, and then, with r²SCAN, the best at each charge that the defect held. A relaxation stops, often at its first step in the second functional, once it is predicted to gain under 4 meV more in the first or 8 meV in the second, and that gain is counted. One that runs out of steps may have up to 50 meV left. The size correction (after Kumagai and Oba) uses a static permittivity of 14.0 to 19.5 by axis.", "Where Nb has a partly filled d or f shell, its levels are less sure, since its structures and spins come from semilocal functionals, and a hybrid too can misplace such a shell. Much of the conduction-band bottom lies on U, whose 5f levels r²SCAN misplaces, so the defect's levels are less sure than usual.", "This Nb has no valence electron left to give once the defect's charge is −1, so at +1 the further holes are on the host's atoms. Only the nearest neighbours are listed, so longer bonds may be left out.", "The remaining notes are on the crystal's structure and ground state.", "Where empty 5f levels set the gap, that in r²SCAN can be far narrower than a hybrid functional's, and we haven't tested it against measurement.", "With spin–orbit coupling a gap in r²SCAN is usually too narrow, so it needn't be nearer the real one than the gap without."], "caution": "Some of these results are doubtful; see the notes after them.", "structure": {"cell": {"a": 10.617, "b": 6.117, "c": 6.193, "beta": 125.52}, "sites": [["Ba", "4i", 0.2502, 0, 0.7431], ["Ca", "2a", 0, 0, 0], ["U", "2d", 0, 0.5, 0.5], ["O", "4i", 0.2652, 0, 0.1902], ["O", "8j", 0.0413, 0.2621, 0.3063]], "relaxed_in": "r²SCAN", "starting_structure": "a calculated one from the Alexandria database"}, "values": {"host_band_gap_eV": 4.11, "stable_charges": [1, -1], "transition_levels": [{"charges": "+1/-1", "above_valence_band_eV": 1.08, "below_conduction_band_eV": 3.03}]}, "ground_state": {"method": "r²SCAN", "program": "our DFT code", "energy_above_hull_meV_per_atom": 0, "magnetic_order": "none"}, "notes_on_the_results": {"notes": ["VASP then ran HSE06 on three of the defect's structures and on the perfect cell, with the atoms held. Those are the states that were stable in r²SCAN or might become so, with any other spin that lay lowest in PBEsol but that neither of the two could hold, and the hybrid hasn't tested any other charge. The valence-band top is the perfect cell's highest level, moved by r²SCAN's step from its k-point to the true top, and the gap of 4.1 eV is HSE06's by our DFT code. These values leave out spin–orbit coupling, which narrows the ground state's gap by 0.29 eV.", "As the Fermi level rises through the gap, the defect's charge goes from +1 to −1. (+1/−1) lies 1.08 eV above the valence-band top and 3.03 eV below the conduction-band bottom. It takes more than one electron at once (negative U), and there the charge 0 lies 0.20 eV higher.", "Counting from the valence-band top, the study from r²SCAN's energies, in the same gap, has (+1/0) at 0.87 eV; (0/−1) at 1.04 eV. That study's energy at a charge of 0 isn't plain r²SCAN's, whose self-interaction tends to spread a carrier. The trapped hole's energy is taken from its orbital, as calculated in the same structure without that carrier.", "At a charge of −1, it has 6 O at 2.03 Å, where U had 6 O at 2.09 Å. At a charge of +1, it has 6 O at 1.89 to 2.22 Å, where U had 6 O at 2.09 Å, and lies 0.3 Å off the site, and 2 O atoms have moved 0.7 to 0.8 Å off their sites, and two O have formed a bond of 1.52 Å.", "With self-interaction taken out, the study in r²SCAN traps a hole 1.04 eV from the valence-band top, at a charge of 0. Methods can differ by half an eV or more on such a carrier, even on one structure.", "HSE06 often makes so wide a gap too narrow, by a few tenths of an eV or, in the widest, by over 2 eV, so levels may lie further from one edge or both than is given, and one just inside the true gap may be missed.", "Another form of this crystal is 1 meV per atom lower, so this one may be unstable to a distortion that this supercell can't hold."]}, "run_times": {"this_property": ["Our DFT code, r²SCAN single point (10 atoms, 60 k-points): 7 s on 4 vCPUs (Intel Xeon).", "Our DFT code, HSE06 single point with band energies (10 atoms, 60 k-points, bands at 7 k-points): 62 s on 16 vCPUs (Intel Xeon).", "Our DFT code, r²SCAN single point with band energies (10 atoms, 5×5×5 k-mesh, bands at 4 k-points): 13 s on 4 vCPUs (Intel Xeon).", "Our DFT code, r²SCAN DFPT Γ-point phonons, permittivity and Born charges with their ground state (10 atoms, 108 k-points, 288-point k-mesh for the field's response in a reduced basis, 768-point k-mesh for the sum of the electric susceptibility): 11 min on 16 vCPUs (Intel Xeon).", "pydefect, finite-size charge corrections, 16 runs: 1 to 3 s each on 4 vCPUs (AMD EPYC), summing to 36 s.", "Its runs, timed or not, include those on the perfect crystal, and the semilocal search for the defect's structures."]}}